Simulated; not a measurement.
{"formula": "FeRh2Cu", "space_group": "P4/mmm", "property": "electric field gradients and quadrupole couplings", "method": {"name": "r²SCAN", "program": "dft", "known_error": "In our tests on 74 crystals, none a known magnet or with a U, 83 quadrupole couplings lay typically 10% from the measured ones, but small ones can be far off, and in four salts with nearly degenerate d orbitals Fe's Mössbauer splittings were mostly 1.6 to 3 times too large."}, "notes": ["The gradients are for atoms at rest. Vzz is the tensor's principal value of largest size. A coupling is the size of eQVzz/h, for the isotope's tabulated quadrupole moment Q (Stone, IAEA, INDC(NDS)-0833, 2021).", "The remaining notes are on the crystal's structure and ground state.", "r²SCAN puts the magnetic metals Cr, Fe and Co too low in energy beside many of their compounds, so one that has been made can seem unstable, most of all where that element is among its competing phases.", "r²SCAN can give a metal moments that are too large, or that the real one lacks, and can choose the wrong order."], "caution": "Some of these results are doubtful; see the notes after them.", "structure": {"cell": {"a": 2.999, "c": 5.799}, "sites": [["Fe", "1a", 0, 0, 0], ["Rh", "2h", 0.5, 0.5, 0.2492], ["Cu", "1b", 0, 0, 0.5]], "relaxed_in": "r²SCAN", "starting_structure": "a calculated one from the Alexandria database"}, "values": {"sites": {"Fe": {"Vzz_1e21_V_per_m2": 0.45, "asymmetry": 0.0}, "Rh": {"Vzz_1e21_V_per_m2": 2.67, "asymmetry": 0.0}, "Cu": {"Vzz_1e21_V_per_m2": 1.72, "asymmetry": 0.0, "Vzz_axis": "along c", "isotope": "63Cu", "quadrupole_coupling_size_MHz": 9.14, "highest_NQR_line_MHz": 4.57}}}, "ground_state": {"method": "r²SCAN", "program": "dft", "energy_above_hull_meV_per_atom": 44, "magnetic_order": "antiferromagnetic"}, "notes_on_the_results": {"notes": ["By Löwdin's projections, Cu's d orbitals hold 9.69 electrons, and dxy + dx²−y² − (dxz + dyz)/2 − dz² is +0.03, with z along the axis of Vzz. These counts move charge from anions to cations, so they compare only between sites with like neighbours, and to about 0.03 electron. A positive imbalance makes Vzz more positive, but uneven p orbitals, which aren't counted, often outweigh it.", "At Fe and Rh, a coarser mesh of k-points may change the gradient by up to a quarter, or by 0.04 × 10²¹ V/m² where it is small.", "The gradients are those of the magnetic state, whose order, uneven filling of the orbitals or slight distortion can give a site a gradient or an asymmetry that the structure's symmetry forbids. Where it makes a site's atoms differ, the largest is given. Vzz runs from +0.53 to +1.72 at Cu and from −1.52 to +2.67 at Rh. An NQR line leaves out the hyperfine field of that order, which would split it.", "The remaining notes are on the crystal's structure and ground state.", "The ground state leaves out spin–orbit coupling, which is strong on Rh, and can change or remove the moments, and with them the order and any gap."]}, "run_times": {"this_property": ["r²SCAN single point with electric field gradients, 2 runs (16 atoms, spin-polarised): 28 s (900 k-points) and 32 s (576 k-points) on 16 vCPUs (AMD EPYC).", "r²SCAN single point (16 atoms, 968 k-points, spin-polarised): 76 s on 16 vCPUs (AMD EPYC).", "Together these used 36 vCPU-minutes."]}}